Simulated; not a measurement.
{"kind": "a ferroelectric domain wall's energy and its barrier to moving", "material": "BN", "phase": "wurtzite (P6₃mc), whose non-polar parent has flat hexagonal layers. That phase is assumed, and needn't be the stable one, nor switch in practice", "condition": "a bulk crystal strained across its polar axis, by +4% in both directions, with c relaxed, as in a film", "wall": "180° wall on (21-30), an IDB* with a kink every 2½ cells, whose step moves those kinks", "method": "Plane-wave PAW DFT at 0 K, with no applied field and no zero-point energy, in our DFT code, whose builds are named with the runs below. The main method is r²SCAN+rVV10, on whose forces the structures were relaxed. The periodic cell has 108 sites and two walls, and is 23 Å long. Its first two vectors are the single domain's, and its third was free, under that domain's own stress, so that the energies are enthalpies. The two domains were joined at a plane and relaxed, from 3 starts. The learned potential PET-MAD then relaxed 15 shaken or shifted copies of one wall, and DFT tried 1 of the other forms that it found. The step is a climbing elastic band of 7 images, on which one wall moves by 0.87 Å to its next like place, everywhere at once. PET-MAD relaxed 4 starting paths, and DFT 2 of them, with steps that the potential proposed. All that was done again in r²SCAN and PBEsol, each from its own relaxed crystal. The values in LDA and HSE06 are single points on the main method's structures, stretched to each one's own lattice, which tend to agree better than separate relaxations would. Our DFT code's energies are on a 5×3×1 k-mesh through Γ, where the relaxations had it shifted, at a cutoff of 540 eV (510 in HSE06). Its search for lower electronic states was on for each of those points, which were closed shells, without spin. A real wall moves far more easily, by small nuclei and with the help of heat.", "numerical_checks": "In a few early wurtzites and PbTiO₃, VASP's wall energies and barriers on the same structures lay within 3% of these. In 19 walls a search three times as wide changed no energy by over 0.1%, and lowered no barrier by over 3.4 mJ/m² (7%). In short cells of 17 wurtzites and PbTiO₃ the RPA's wall energies lay 3 to 14% over r²SCAN's, and its barriers within 9%. In AgI, CuI and CuBr its energies were 25 to 290% higher, and its barriers up to 41%. In nine fluorites its energies lay within 3%, but for the Pbca wall's, which were about 10 mJ/m² (35 to 71%) lower, and its barriers were up to 54% higher. In longer cells GaN's values moved by under 1%, and the energy and barrier of PbTiO₃'s 90° wall by 1.5 and 11%.", "series": ["The 180° wall on (21-30), an IDB* with a kink every 2½ cells, whose step moves those kinks, in bulk BN that is strained across its polar axis, changing the biaxial strain"], "lab_check": "No measured barrier or binding energy was found, nor any directly measured wall energy, so those are unchecked. The main method met five of six marks on walls' structure and gap, which were set beforehand. At GaN's (10-10) wall one domain's Ga layers lie 7.5 pm along c from the other's N layers, against a measured 8 ± 1 (7% less), and the wall expands by 4.7 pm, against 0 ± 4, which is the miss (1.7% of the planes' spacing; Labat et al., doi:10.1021/acsnano.5b03857). That plane is lower than (11-20), as is seen. The gap there is unchanged within 0.4%, where luminescence suggests a fall of 0.55% (arXiv:1607.04036). That met its mark only barely, so small changes of a gap shouldn't be trusted. In GaN with 31% Sc, the steps between facing columns are 2% larger for the metals, and 15% smaller for N, than those imaged in a film that its authors modelled at that share (arXiv:2312.08645).", "doubts": ["Some of these results are doubtful; see the notes after them."], "wall_energy_mJ_per_m2": {"r²SCAN+rVV10": 780.4, "r²SCAN": 757.4, "PBEsol": 762.6, "LDA": 809.9, "HSE06": 764.9}, "barrier_to_one_step_mJ_per_m2": {"r²SCAN+rVV10": 609.6, "r²SCAN": 610.4, "PBEsol": 578.1, "LDA": 606.9, "HSE06": 631.4}, "agreement": "The methods agree on the sign of the wall's energy, and span 6% of the largest value. The methods agree on the sign of the barrier, and span 8% of the largest value.", "frame": "The wall lies in the xy plane, with the domain A above it and B below, and a step moves it upwards, so that B grows. From the non-polar parent, A's cations are shifted against its anions towards +x, and B's towards −x, and at a 90° wall both towards +z as well. A row is a line of atoms along x.", "in_r²SCAN+rVV10": {"single_domain": {"lattice_Å": {"a": 2.644, "c": 4.187}, "tensile_stress_GPa": {"a": 36.7, "c": 0.0}, "change_of_polarisation_as_the_wall_passes_by_Berry_phases_µC_per_cm2": 403.4}, "expansion_across_the_wall_pm": 4, "offset_of_A's_cation_lattice_from_B's_along_x_and_y_pm": [66, 0], "rows_across_the_wall": {"columns": "element, height above the wall (Å), shift along x (Å) from the middle of its three anions in the basal plane and the two along c", "rows": ["B -5.5 -0.527", "B -4.9 -0.526", "B -4.6 -0.526", "B -4.0 -0.525", "B -3.7 -0.528", "B -3.2 -0.527", "B -2.9 -0.529", "B -2.3 -0.529", "B -2.0 -0.531", "B -1.4 -0.533", "B -1.2 -0.453", "B -0.6 -0.455", "B -0.3 -0.456", "B 0.3 0.456", "B 0.6 0.455", "B 1.2 0.453", "B 1.4 0.533", "B 2.0 0.531", "B 2.3 0.529", "B 2.9 0.529", "B 3.2 0.527", "B 3.7 0.528", "B 4.0 0.525", "B 4.6 0.526", "B 4.9 0.526", "B 5.5 0.526", "B 5.8 0.526"]}, "bonds_and_charges": {"about": "An ion's neighbours are the counter-ions within 1.27 times the mean of its three shortest bonds.", "in_a_domain": {"B": {"ions_by_number_of_neighbours": {"4": 2}, "shortest_mean_longest_bond_Å": [1.567, 1.603, 1.614], "least_and_most_Bader_charge": [2.23, 2.24]}, "N": {"least_and_most_Bader_charge": [-2.24, -2.23]}}, "within_2.9_Å_of_the_wall": {"B": {"ions_by_number_of_neighbours": {"4": 14}, "shortest_mean_longest_bond_Å": [1.558, 1.598, 1.641], "least_and_most_Bader_charge": [2.23, 2.25]}, "N": {"least_and_most_Bader_charge": [-2.25, -2.23]}}, "the_same_at_the_top_of_the_step": {"B": {"ions_by_number_of_neighbours": {"3": 1, "4": 12}, "shortest_mean_longest_bond_Å": [1.549, 1.594, 1.639], "least_and_most_Bader_charge": [2.22, 2.26]}, "N": {"least_and_most_Bader_charge": [-2.28, -2.17]}}}, "step": {"wall's_area_in_the_cell_Å2": 29.3, "images'_energies_meV": [0, 216, 873, 1114, 698, 1114, 867, 209, 0], "share_of_the_step's_dipole_by_formal_charges": [0.0, 0.07, 0.2, 0.3, 0.5, 0.7, 0.8, 0.93, 1.0], "furthest_move": "B, by 0.67 Å", "order": "The cell's 2 moving rows go one after another.", "field_that_would_tilt_every_image_below_the_start_to_first_order_MV_per_cm": 69.0}}, "in_r²SCAN": {"lattice_Å": {"a": 2.646, "c": 4.19}, "tensile_stress_GPa": {"a": 36.5, "c": 0.0}, "change_of_polarisation_as_the_wall_passes_by_Berry_phases_µC_per_cm2": 402.9}, "in_PBEsol": {"lattice_Å": {"a": 2.643, "c": 4.184}, "tensile_stress_GPa": {"a": 35.9, "c": 0.0}, "change_of_polarisation_as_the_wall_passes_by_Berry_phases_µC_per_cm2": 401.8}, "band_edges": {"about": "On the k-mesh, with the potentials lined up in the middles of the domains.", "r²SCAN+rVV10": {"gap_of_a_single_domain_eV": 5.936, "gap_of_the_cell_with_walls_eV": 5.948, "shifts_of_its_valence_and_conduction_edges_eV": [-0.01, 0.0]}, "HSE06": {"gap_of_a_single_domain_eV": 6.764, "gap_of_the_cell_with_walls_eV": 6.783, "shifts_of_its_valence_and_conduction_edges_eV": [-0.01, 0.01]}}, "structure_in_r²SCAN+rVV10": {"about": "The atoms within 5.5 Å of the plane where the domains were joined, in Å.", "cell": [[4.187, 0.0, 0.0], [0.0, 6.994, 0.0], [0.0, 2.507, 23.447]], "atoms": ["B -0.412 2.495 -4.923", "N 2.207 2.495 -4.922", "B 1.681 3.994 -4.635", "N 0.114 3.993 -4.635", "B -0.412 -0.003 -4.058", "N 2.207 -0.002 -4.058", "B 1.680 1.497 -3.771", "N 0.113 1.498 -3.770", "B -0.413 4.495 -3.194", "N 2.207 4.494 -3.194", "B 1.679 5.991 -2.909", "N 0.113 5.991 -2.907", "B -0.413 1.994 -2.318", "N 2.211 1.998 -2.321", "B 1.679 3.494 -2.032", "N 0.117 3.491 -2.034", "B -0.415 6.500 -1.452", "N 2.213 6.497 -1.457", "B 1.678 0.984 -1.209", "N 0.117 0.985 -1.204", "B -0.416 4.031 -0.622", "N 2.213 4.023 -0.621", "B 1.678 5.477 -0.342", "N 0.120 5.485 -0.338", "B 0.253 1.517 0.343", "N 1.811 1.509 0.340", "B 2.347 2.963 0.624", "N -0.283 2.971 0.623", "B 0.252 6.010 1.210", "N 1.814 6.009 1.205", "B 2.346 0.494 1.453", "N -0.282 0.497 1.458", "B 0.251 3.500 2.033", "N 1.814 3.503 2.036", "B 2.344 5.000 2.320", "N -0.280 4.996 2.322", "B 0.251 1.003 2.910", "N 1.818 1.003 2.909", "B 2.343 2.499 3.196", "N -0.276 2.500 3.196", "B 0.251 5.497 3.773", "N 1.817 5.496 3.772", "B 2.343 6.996 4.059", "N -0.277 6.996 4.059", "B 0.250 2.999 4.637", "N 1.817 3.000 4.637", "B 2.343 4.499 4.924", "N -0.277 4.498 4.924"]}, "notes_on_the_results": {"doubts": ["In PBEsol: The band didn't fully converge, and the largest force at its top is 0.03 eV/Å."]}, "run_times": ["r²SCAN+rVV10 relaxation of the unit cell in our DFT code, with starts or steps proposed by the learned potential PET-MAD, and its Berry phases, 2 runs (4 atoms): 34 to 35 s each on 8 vCPUs (AMD EPYC).", "r²SCAN+rVV10 relaxations and elastic bands of a clean wall in our DFT code, with starts or steps proposed by the learned potential PET-MAD (108 atoms): 866 s on 16 vCPUs (AMD EPYC).", "r²SCAN+rVV10 single points in our DFT code, with a search for lower electronic states (108 atoms): 53 s on 16 vCPUs (AMD EPYC).", "LDA relaxation of the unit cell in our DFT code, with starts or steps proposed by the learned potential PET-MAD, and its Berry phases, 2 runs (4 atoms): 23 to 26 s each on 8 vCPUs (AMD EPYC).", "LDA single points in our DFT code, with a search for lower electronic states (108 atoms): 29 s on 16 vCPUs (AMD EPYC).", "HSE06 relaxation of the unit cell in our DFT code, with starts or steps proposed by the learned potential PET-MAD, 2 runs (4 atoms): 23 to 50 s each on 8 vCPUs (AMD EPYC).", "HSE06 single points in our DFT code, with a search for lower electronic states (108 atoms): 27 s on one H200.", "r²SCAN relaxation of the unit cell in our DFT code, with starts or steps proposed by the learned potential PET-MAD, and its Berry phases, 2 runs (4 atoms): 27 to 46 s each on 8 vCPUs (AMD EPYC).", "r²SCAN relaxations and elastic bands of a clean wall in our DFT code, with starts or steps proposed by the learned potential PET-MAD (108 atoms): 956 s on 16 vCPUs (AMD EPYC).", "r²SCAN single points in our DFT code, with a search for lower electronic states (108 atoms): 44 s on 16 vCPUs (Intel Xeon).", "PBEsol relaxation of the unit cell in our DFT code, with starts or steps proposed by the learned potential PET-MAD, and its Berry phases, 2 runs (4 atoms): 21 to 25 s each on 8 vCPUs (AMD EPYC).", "PBEsol relaxations and elastic bands of a clean wall in our DFT code, with starts or steps proposed by the learned potential PET-MAD (108 atoms): 733 s on 16 vCPUs (AMD EPYC).", "PBEsol single points in our DFT code, with a search for lower electronic states (108 atoms): 26 s on 16 vCPUs (AMD EPYC)."]}